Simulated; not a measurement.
{"formula": "Pd2InSb", "space_group": "P2_1/c", "property": "band gap", "method": {"name": "HSE06, without phonons or spin–orbit coupling, but for the values that name the coupling", "program": "dft", "known_error": "In our tests HSE06 closed several narrow gaps, of up to 0.3 eV, and an optical one of 0.75 eV. A zero can also be false where the real crystal has a lower symmetry."}, "values": {"band_gap_eV": 0.0, "band_gap_with_spin_orbit_eV": 0.0}, "structure": {"cell": {"a": 7.891, "b": 6.453, "c": 6.148, "beta": 90.16}, "sites": [["Pd", "4e", 0.1131, 0.1936, 0.4904], ["Pd", "4e", 0.3692, 0.6878, 0.0089], ["In", "4e", 0.3771, 0.1029, 0.1956], ["Sb", "4e", 0.1346, 0.5809, 0.3094]], "relaxed_in": "r²SCAN", "starting_structure": "a calculated one from the Alexandria database"}, "ground_state": {"method": "r²SCAN", "program": "dft", "energy_above_hull_meV_per_atom": 6, "band_gap_eV": 0.0, "band_gap_with_spin_orbit_eV": 0.0, "magnetic_order": "none"}, "notes_on_the_results": {"notes": ["When HSE06 is made self-consistent with spin–orbit coupling, there is still no gap."]}, "run_times": {"this_property": ["HSE06 single point with band energies (16 atoms, 54 k-points, bands at 11 k-points): 61 s on 16 vCPUs (AMD EPYC).", "r²SCAN+SOC single point with band energies (16 atoms, 96 k-points, with a search for the band edges over many further k-points): 53 s on 16 vCPUs (AMD EPYC).", "HSE06+SOC single point with band energies (16 atoms, 54 k-points, bands at 4 k-points): 11 min on 16 vCPUs (Intel Xeon).", "Together these used 3.5 vCPU-hours."]}}